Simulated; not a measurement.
{"formula": "Ca2NiMnO6", "space_group": "P312", "property": "infrared spectrum", "method": {"name": "r²SCAN+U (U = 2.4 eV on Ni and 1.7 eV on Mn), from the harmonic vibrations at Γ and the Born charges, with those charges from Berry phases, and with the electronic permittivity in HSE06", "program": "dft", "known_error": "In our tests of r²SCAN on 200 measured infrared and Raman lines of 41 crystals, half of the frequencies were within 1.6% and nine in ten within 7%, soft ones worst, but no intensity was compared with a measurement; none of those tests was on a magnet."}, "notes": ["In our tests HSE06's electronic permittivity was 5% below the measured one in MnO, and 7 to 25% below PBEsol+U's in four oxides.", "By symmetry, the optical modes are 3A1, seen in Raman spectra alone; 6A2, seen in infrared spectra alone; and 9E, seen in both Raman and infrared spectra.", "Only a few kinds of bond are examined in naming a mode's motion, so it may also stretch others.", "The lines are at their harmonic, transverse frequencies. Stability away from Γ wasn't calculated. Intensities are areas, averaged over directions and for a mole of the formula as it's written. A relative one has the largest as 100, and is null where symmetry forbids the line. Brackets give the direction of the field that is absorbed. Only the main shares of the kinetic energy are given.", "The remaining notes are on the crystal's structure and ground state.", "In our tests on oxides, the gap in r²SCAN with a U missed measured ones by 0.5 eV on average, and was about as often too wide as too narrow.", "r²SCAN+U can choose the wrong magnetic order, or give one to a crystal that really has none."], "caution": "The crystal's structure or ground state is in some doubt; see the notes after the results.", "structure": {"cell": {"a": 5.423, "c": 4.88}, "sites": [["Ca", "1a", 0, 0, 0], ["Ca", "1d", "1/3", "2/3", 0.5], ["Ni", "1e", "2/3", "1/3", 0], ["Mn", "1f", "2/3", "1/3", 0.5], ["O", "6l", 0.4012, 0.0679, 0.2479]], "relaxed_in": "r²SCAN+U (U = 2.4 eV on Ni and 1.7 eV on Mn)", "starting_structure": "a calculated one from the Alexandria database"}, "values": {"infrared_active_lines": 15, "strongest_line_cm-1": 449, "its_intensity_km_per_mol": 2704, "total_intensity_km_per_mol": 6713, "highest_polar_longitudinal_frequency_cm-1": 702, "lines": [{"frequency_cm-1": 82, "symmetry": "A2 (∥ c)", "relative_intensity": 1, "raman_active": false, "kinetic_energy": "O 52%, Ca 38%"}, {"frequency_cm-1": 202, "symmetry": "A2 (∥ c)", "relative_intensity": 0, "raman_active": false, "kinetic_energy": "Ca 95%"}, {"frequency_cm-1": 238, "symmetry": "E (⊥ c)", "relative_intensity": 1, "raman_active": true, "kinetic_energy": "Ca 93%"}, {"frequency_cm-1": 251, "symmetry": "E (⊥ c)", "relative_intensity": 39, "raman_active": true, "kinetic_energy": "Ca 69%"}, {"frequency_cm-1": 262, "symmetry": "A2 (∥ c)", "relative_intensity": 1, "raman_active": false, "kinetic_energy": "O 51%, Ca 35%"}, {"frequency_cm-1": 289, "symmetry": "E (⊥ c)", "relative_intensity": 0, "raman_active": true, "kinetic_energy": "Mn 48%, Ni 24%, O 22%"}, {"frequency_cm-1": 339, "symmetry": "A1", "relative_intensity": null, "raman_active": true, "kinetic_energy": "O 100%"}, {"frequency_cm-1": 359, "symmetry": "E (⊥ c)", "relative_intensity": 0, "raman_active": true, "kinetic_energy": "O 86%"}, {"frequency_cm-1": 414, "symmetry": "E (⊥ c)", "relative_intensity": 0, "raman_active": true, "kinetic_energy": "O 91%"}, {"frequency_cm-1": 449, "symmetry": "A2 (∥ c)", "relative_intensity": 100, "raman_active": false, "kinetic_energy": "O 55%, Mn 43%"}, {"frequency_cm-1": 469, "symmetry": "E (⊥ c)", "relative_intensity": 2, "raman_active": true, "kinetic_energy": "O 92%"}, {"frequency_cm-1": 494, "symmetry": "E (⊥ c)", "relative_intensity": 3, "raman_active": true, "kinetic_energy": "O 95%"}, {"frequency_cm-1": 507, "symmetry": "A2 (∥ c)", "relative_intensity": 35, "raman_active": false, "kinetic_energy": "Ni 49%, O 47%"}, {"frequency_cm-1": 563, "symmetry": "E (⊥ c)", "relative_intensity": 0, "raman_active": true, "kinetic_energy": "O 100%"}, {"frequency_cm-1": 573, "symmetry": "A1", "relative_intensity": null, "raman_active": true, "kinetic_energy": "O 100%"}, {"frequency_cm-1": 611, "symmetry": "E (⊥ c)", "relative_intensity": 64, "raman_active": true, "kinetic_energy": "O 65%, Ni 21%", "motion": "stretches Ni–O and Mn–O"}, {"frequency_cm-1": 636, "symmetry": "A2 (∥ c)", "relative_intensity": 2, "raman_active": false, "kinetic_energy": "O 60%, Mn 22%, Ni 18%", "motion": "stretches Mn–O and Ni–O"}, {"frequency_cm-1": 683, "symmetry": "A1", "relative_intensity": null, "raman_active": true, "kinetic_energy": "O 100%", "motion": "stretches Mn–O"}]}, "ground_state": {"method": "r²SCAN+U", "program": "dft", "energy_above_hull_meV_per_atom": 23, "magnetic_order": "ferromagnetic", "kind_of_order_is_decided_in_this_method": false}, "notes_on_the_results": {"notes": ["The Born charges, as means over directions and each element's atoms, are 2.62 for Ca, 2.14 for Ni, 3.67 for Mn and −1.84 for O. A line's dipole needn't follow from the mean Born charges, since their principal values run from 1.89 to 2.87 for Ca, from 1.25 to 3.93 for Ni, from 2.00 to 7.02 for Mn and from −2.59 to −0.80 for O.", "The remaining notes are on the crystal's structure and ground state.", "The magnetic order is undecided, since the lowest states are too close to rank with confidence.", "The gap depends on the order: in r²SCAN+U and on the same k-points, another state, with opposed spins and no net moment, has a gap that is 0.05 eV wider."]}, "run_times": {"this_property": ["r²SCAN+U finite-difference Γ-point phonons with their ground state (10 atoms, 150 k-points, spin-polarised): 77 s on 16 vCPUs (AMD EPYC).", "r²SCAN+U single point with Berry-phase polarisation (10 atoms, 6×6×6 k-mesh, spin-polarised): 16 s on 4 vCPUs (AMD EPYC).", "r²SCAN+U single point with Berry-phase polarisation, 10 runs (10 atoms, 6×6×6 k-mesh, spin-polarised): 13 to 20 s each on 16 vCPUs (AMD EPYC), summing to 2.8 min.", "HSE06 single point (10 atoms, 4×4×4 k-mesh, spin-polarised): 31 s on 16 vCPUs (AMD EPYC).", "HSE06 DFPT permittivity and Born charges with their ground state (10 atoms, 4×4×4 k-mesh, further k-points of its own for the field's response, spin-polarised): 3.8 min on 16 vCPUs (AMD EPYC).", "Together these used 2.2 vCPU-hours."]}}